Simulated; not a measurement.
{"formula": "Rb2S", "space_group": "Fm-3m", "property": "relaxed structure and ground state", "method": {"name": "PBE+D3", "program": "dft", "in_general": "The crystal is relaxed with density functional theory in a plane-wave PAW code, using PBE+D3, with spin. That is PBE, a GGA functional, with the D3(BJ) correction for dispersion forces. DFT starts from a learned potential's guess (PET-MAD or PET-OMat) where that lies near the starting structure, and from the starting structure too where the guess goes far. A few collinear magnetic orders are tried wherever a moment survives, and the relaxation keeps the starting symmetry unless such an order lowers it. All this is at 0 K, for perfectly ordered crystals, without zero-point energy, spin–orbit coupling or a Hubbard U."}, "values": {"volume_Å3_per_atom": 38.16, "density_g_per_cm3": 2.94, "formation_energy_eV_per_atom": -1.084, "band_gap_eV": 2.07, "least_direct_gap_eV": 2.47, "magnetic_order": "none"}, "structure": {"cell": {"a": 7.708}, "sites": [["Rb", "8c", 0.25, 0.25, 0.25], ["S", "4a", 0, 0, 0]], "relaxed_in": "PBE+D3", "starting_structure": "a measured one from the Crystallography Open Database", "before_relaxation": {"space_group": "Fm-3m", "cell": {"a": 7.65}, "sites": [["Rb", "8c", 0.25, 0.25, 0.25], ["S", "4a", 0, 0, 0]]}}, "measured": ["Measured at an unlisted temperature: a = 7.650 Å (Wyckoff, Crystal Structures, volume 1, 1963; COD 9009068). The relaxed volume is 2.3% larger."], "notes_on_the_results": {"notes": ["Relaxed Rb₂S: space group Fm-3m, 3 atoms in the primitive cell, 38.16 Å³ per atom, 2.94 g/cm³", "Neighbours: Rb has 4 S at 3.34 Å [RbS₄ tetrahedron]. S has 8 Rb at 3.34 Å [SRb₈ cube]. The shortest Rb–Rb distance is 3.85 Å.", "Formation energy: −1.084 eV per atom, from bcc Rb (space group Im-3m) and orthorhombic S₈ (space group Fddd).", "Magnetism: no moments survive from a start with parallel spins.", "Band gap (PBE+D3): 2.07 eV, indirect, from X to Γ. The least direct gap is 2.47 eV, at Γ."]}, "run_times": {"this_calculation": ["PBE+D3 single point (3 atoms, 5×5×5 k-mesh, spin-polarised): 3 s on 4 vCPUs (AMD EPYC).", "PBE+D3 relaxation, 2 runs (3 atoms): 3 s (7×7×7 k-mesh, 2 steps) and 4 s (5×5×5 k-mesh, 5 steps) on 4 vCPUs (AMD EPYC).", "PBE+D3 single point with band energies, 2 runs (3 atoms, 5×5×5 k-mesh): 3 s (bands at 33 k-points) and 3 s (bands at 6 k-points) on 4 vCPUs (AMD EPYC).", "s-dftd3, D3 dispersion energies at several volumes (3 atoms): 1 s on 4 vCPUs (Intel Xeon).", "Together these used 68 vCPU-seconds."]}}